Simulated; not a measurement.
{"formula": "Zr3Ti", "space_group": "Pmmn", "property": "magnetic ground state among collinear orders", "method": {"name": "r²SCAN", "program": "dft", "known_error": "On metals with no moment on V to Ni or in an f shell in our tests, it told rightly whether a magnet has a net moment or is an antiferromagnet in 4 of 7, gave moments to 7 of 18 that have no magnetic order, and made weak magnets' moments several times too large. Its competing phases and elements may have used any of our builds. Put on one zero, their energies agreed within 0.13 meV per atom in nine of ten, but about one magnetic run in fifty ended in another state."}, "structure": {"origin_choice": 2, "cell": {"a": 5.022, "b": 6.343, "c": 5.507}, "sites": [["Zr", "2a", 0.25, 0.25, 0.1508], ["Zr", "4e", 0.25, 0.0024, 0.6701], ["Ti", "2b", 0.25, 0.75, 0.1739]], "relaxed_in": "r²SCAN", "starting_structure": "a calculated one from the Open Quantum Materials Database"}, "values": {"magnetic_order": "none", "kind_of_order_is_decided_in_this_method": true, "net_moment_μB_per_formula_unit": 0.0}, "ground_state": {"method": "r²SCAN", "program": "dft", "energy_above_hull_meV_per_atom": 44}, "notes_on_the_results": {"notes": ["No lower state came from starting with parallel or opposed spins. The first, coarse run had moments, which died in the relaxation."]}}